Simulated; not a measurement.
{"formula": "NaYPaS4", "space_group": "Imma", "property": "magnetic ground state among collinear orders", "method": {"name": "r²SCAN+rVV10", "program": "dft", "known_error": "On compounds of Ce, Yb and the actinides in our tests, it told rightly whether a magnet has a net moment or is an antiferromagnet in 29 of 41, and gave moments to 30 of 43 that have no magnetic order. Its competing phases and elements may have used any of our builds. Put on one zero, their energies agreed within 0.13 meV per atom in nine of ten, but about one magnetic run in fifty ended in another state."}, "notes": ["The moments are spins alone, and a site's is that within a sphere whose radius is about 0.4 of its atom's shortest bond.", "The values with spin–orbit coupling rest on a further run, with no atom moved and the spins started along c. All the others leave it out.", "Few compounds of Pa have been made, so a missing competing phase is likelier than usual.", "A partly filled 5f shell has several states in r²SCAN, and a calculation can end in one that is up to 0.1 eV per atom above the lowest, with another gap and another ranking of the magnetic orders.", "The moments on protactinium are the spins alone, without the orbital moment, which opposes the spin and is usually as large or larger. The real moments on protactinium, and their order, may be quite different, or they may vanish.", "r²SCAN puts the filled 5f levels of protactinium too high and the empty ones too low, so the real gap may be much wider than r²SCAN's.", "The ground state's two gaps alone don't show whether spin–orbit coupling has inverted the bands.", "With spin–orbit coupling a gap in r²SCAN+rVV10 is usually too narrow, unless the bands are inverted, so it needn't be nearer the real one than the gap without."], "caution": "Some of these results are doubtful; see the notes after them.", "structure": {"cell": {"a": 8.022, "b": 8.303, "c": 11.428}, "sites": [["Na", "4e", 0, 0.25, 0.6347], ["Y", "4c", 0.25, 0.25, 0.25], ["Pa", "4a", 0, 0, 0], ["S", "8h", 0, 0.0262, 0.2375], ["S", "8i", 0.2263, 0.25, 0.0093]], "relaxed_in": "r²SCAN+rVV10", "starting_structure": "a calculated one from the Alexandria database"}, "values": {"magnetic_order": "ferromagnetic", "kind_of_order_is_decided_in_this_method": false, "net_moment_μB_per_formula_unit": 1.0, "magnetisation_T": 0.061, "site_moments_μB": {"Pa": 0.92}, "with_spin_orbit": {"sizes_of_spin_moments_μB": {"Pa": 0.84}, "net_spin_moment_μB_per_formula_unit": 0.93}, "without_it_on_the_same_k_points": {"sizes_of_spin_moments_μB": {"Pa": 0.92}, "net_spin_moment_μB_per_formula_unit": 1.0}, "list_of_orders": [{"order": "parallel spins", "energy_meV_per_magnetic_atom": 0}, {"order": "spins opposed in all of the Pa–Pa pairs at 4.15 Å and none at 6.98 Å", "energy_meV_per_magnetic_atom": 0.0}, {"order": "spins opposed in none of the Pa–Pa pairs at 4.15 Å and half at 6.98 Å", "energy_meV_per_magnetic_atom": 0.4}, {"order": "spins opposed in half of the Pa–Pa pairs at 4.15 Å and half at 6.98 Å", "energy_meV_per_magnetic_atom": 0.5}]}, "ground_state": {"method": "r²SCAN+rVV10", "program": "dft", "energy_above_hull_meV_per_atom": 80}, "notes_on_the_results": {"notes": ["By their coarse meshes of k-points, the list's energies can be several meV off.", "The lowest orders that were compared lie within 1 meV per magnetic atom of each other, so in this method the crystal would order only below about 10 K, if at all, unless other pairs of spins couple more strongly.", "The magnetic order is undecided, since the lowest states are too close to rank with confidence. One of them has opposed spins and no net moment, and the values are for another.", "This is the lowest state found from eight collinear starts. The list's distances and energies, per Pa, are from rougher runs with fewer k-points, on the structure relaxed from parallel spins. With the full k-points, and relaxed only where that promised a gain, the best other state lies within 0.1 meV per Pa of it. The gap depends on the order: in r²SCAN+rVV10 and on the same k-points, another state, with opposed spins and no net moment, has a gap that is 0.17 eV wider. The list leaves out further states, from +0.6 up."]}}